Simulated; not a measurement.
{"series": "Mean threshold displacement energies in the corundum structure", "what_changes": "the crystal and the struck atom", "about": "These values are gathered from the members' own records, and the series may have further members that aren't given here. A pair of members is compared in the methods that have both. The methods disagree on it if two put it in opposite orders, each by more than any stated margin, and it's otherwise too close to tell if one is within that margin. Signs are counted likewise. A percentage is null where the mean size is within the margin. Agreement between methods doesn't show that they're right.", "quantities": [{"quantity": "the mean over random directions of the threshold for any lasting damage, in eV", "methods_and_checks": ["Molecular dynamics in r²SCAN, in VASP, from rest, in cells of about 140 to 200 atoms. The damage may be among any of the crystal's elements, and not only the struck one. In oxides this method missed its check against measurements. It sets r²SCAN's least threshold for a vacancy and an interstitial, over 10 to 16 directions, against one study's least threshold for each atom, as measured by irradiation with electrons: Al in Al2O3, 16.4 against 18 eV (−9%, Radiation Effects 74, 181 (1983)); O in Al2O3, 21.6 against 76 eV (−72%, Radiation Effects 74, 181 (1983)); O in MgO, 19.7 against 49 eV (−60%, J. Chem. Phys. 90, 807 (1989)). Other measurements for O in Al2O3 run from 40 to 90 eV. The median error is 60%, against a pass mark of 25%. Of the 3 pairs whose measured values differ by a factor of 1.5 or more, 3 are in the right order, against a mark of 80%, and the error in their log ratios is 81% of those ratios' size, against a mark of 50%. That is 3 of the 6 atoms that were planned, and the rest were left out for their cost and their little use in chips. Our damage may be among any element and has to last only a picosecond or less, whereas a measurement is put down to one element, and sees only defects that last far longer. The cause of the miss isn't known. These lowest pairs were each run for 0.5 ps at about 280 K and at 890 K. That of O in Al2O3 healed in one of its two runs, but the next lowest, at 23.7 eV, lasted, as did the other two."], "members": [{"member": "Al, bonded to 6 O, in Al2O3 (corundum structure)", "note": "It's the mean of only 6 directions, with a standard error of 21%. In 2 of its 6 directions, the kick empties a site of another element, and none of Al.", "r²SCAN": 51.2}, {"member": "O, bonded to 4 Al, in Al2O3 (corundum structure)", "note": "It's the mean of only 6 directions, with a standard error of 10%.", "r²SCAN": 32.0}]}, {"quantity": "the mean over random directions of the threshold for a vacancy and an interstitial, in eV", "methods_and_checks": ["Molecular dynamics in r²SCAN, in VASP, from rest, in cells of about 140 to 200 atoms. The damage may be among any of the crystal's elements, and not only the struck one. In oxides this method missed its check against measurements. It sets r²SCAN's least threshold for a vacancy and an interstitial, over 10 to 16 directions, against one study's least threshold for each atom, as measured by irradiation with electrons: Al in Al2O3, 16.4 against 18 eV (−9%, Radiation Effects 74, 181 (1983)); O in Al2O3, 21.6 against 76 eV (−72%, Radiation Effects 74, 181 (1983)); O in MgO, 19.7 against 49 eV (−60%, J. Chem. Phys. 90, 807 (1989)). Other measurements for O in Al2O3 run from 40 to 90 eV. The median error is 60%, against a pass mark of 25%. Of the 3 pairs whose measured values differ by a factor of 1.5 or more, 3 are in the right order, against a mark of 80%, and the error in their log ratios is 81% of those ratios' size, against a mark of 50%. That is 3 of the 6 atoms that were planned, and the rest were left out for their cost and their little use in chips. Our damage may be among any element and has to last only a picosecond or less, whereas a measurement is put down to one element, and sees only defects that last far longer. The cause of the miss isn't known. These lowest pairs were each run for 0.5 ps at about 280 K and at 890 K. That of O in Al2O3 healed in one of its two runs, but the next lowest, at 23.7 eV, lasted, as did the other two."], "members": [{"member": "Al, bonded to 6 O, in Al2O3 (corundum structure)", "note": "It's the mean of only 6 directions, with a standard error of 21%. In 2 of its 6 directions, the kick empties a site of another element, and none of Al.", "r²SCAN": 51.2}, {"member": "O, bonded to 4 Al, in Al2O3 (corundum structure)", "note": "It's the mean of only 6 directions, with a standard error of 10%.", "r²SCAN": 32.0}]}]}